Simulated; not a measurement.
{"formula": "YAuSi", "space_group": "Pmmm", "property": "plasma frequency and Fermi velocity", "method": {"name": "r²SCAN", "program": "The DFT code and BoltzTraP2 26.3.1", "known_error": "In our tests on 28 metals, its plasma frequencies missed the measured ones by 13% in the median and were mostly too high, most of all in the magnets Fe and FeSn, at 1.7 and 2.6 times the measured."}, "notes": ["BoltzTraP2 interpolated the bands from 1884 irreducible k-points. The sums over the Fermi surface are at 300 K, without spin–orbit coupling. The plasma frequency is Drude's, unscreened. All electrons are taken to have one mean free path λ, which isn't calculated. Correlations that make electrons heavier are left out."], "caution": "The crystal's structure or ground state is in some doubt; see the notes after the results.", "values": {"plasma_frequency_eV": 4.32, "rms_fermi_velocity_1e5_m_per_s": 6.29, "resistivity_times_mean_free_path_1e-16_ohm_m2": 17.6, "lowest_plasma_frequency_eV": 3.6, "highest_plasma_frequency_eV": 5.33, "resistivity_times_mean_free_path_along_best_axis_1e-16_ohm_m2": 10.5, "resistivity_times_mean_free_path_along_worst_axis_1e-16_ohm_m2": 30.2}, "structure": {"cell": {"a": 3.905, "b": 4.253, "c": 7.437}, "sites": [["Y", "1a", 0, 0, 0], ["Y", "1g", 0, 0.5, 0.5], ["Au", "2s", 0.5, 0, 0.3176], ["Si", "2t", 0.5, 0.5, 0.1577]], "relaxed_in": "r²SCAN", "starting_structure": "a calculated one from the Alexandria database"}, "ground_state": {"method": "r²SCAN", "program": "dft", "energy_above_hull_meV_per_atom": 27, "magnetic_order": "none"}, "notes_on_the_results": {"notes": ["The plasma frequency is 5.33 eV along a, 3.81 along b and 3.60 along c, with a root mean square of 4.32. On their own k-mesh, these sums have 0.37 states per eV and atom at the Fermi level.", "The resistivity times λ is 10.5 × 10⁻¹⁶ Ω m² along a, 23.9 along b and 30.2 along c, with a harmonic mean of 17.6.", "The remaining notes are on the crystal's structure and ground state.", "The crystal lies 27 meV per atom above another structure of this formula, a measured one (COD 1510299) in space group P6_3mc."]}, "run_times": {"this_property": ["r²SCAN single point with band energies (6 atoms, 392 k-points, bands at 115 k-points): 16 s on 4 vCPUs (Intel Xeon).", "r²SCAN single point with band energies, 6 runs (6 atoms, 392 k-points): from 4 s (bands at 276 k-points) to 15 s (bands at 720 k-points) on 16 vCPUs, summing to 48 s.", "BoltzTraP2, band interpolation and Boltzmann transport, 4 runs (6 atoms, 5 bands): from 10 s (115 irreducible k-points) to 23 s (1,884 irreducible k-points) on 4 vCPUs (Intel Xeon), summing to 54 s.", "Together these used 17 vCPU-minutes."]}}